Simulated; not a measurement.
{"formula": "Rb2NaAl6F21", "space_group": "C2", "property": "point defect", "of": {"defect": "Mg on Na's site"}, "method": {"name": "HSE06 supercell at one k-point, with the atoms held where r²SCAN left them after a search in PBEsol, and corrected for its size", "program": "VASP 6.6.1, with our DFT code for the band gap and the permittivities, and pydefect 0.10.1 for the correction"}, "notes": ["Only the nearest neighbours are listed, so longer bonds may be left out.", "The remaining notes are on the crystal's structure and ground state.", "The gap of a halide in r²SCAN is typically 25 to 35% too narrow, by our tests."], "caution": "Some of these results are doubtful; see the notes after them.", "values": {"host_band_gap_eV": 9.56, "stable_charges": [1, 0], "further_charges_may_be_stable": true, "transition_levels": [{"charges": "+1/0", "above_valence_band_eV": null, "below_conduction_band_eV": null}]}, "structure": {"cell": {"a": 12.044, "b": 6.976, "c": 10.148, "beta": 113.19}, "sites": [["Rb", "4c", 0.1369, 0, 0.9066], ["Na", "2a", 0, 0.4787, 0], ["Al", "4c", 0.0635, 0.4653, 0.6909], ["Al", "4c", 0.1867, 0.7162, 0.3069], ["Al", "4c", 0.1867, 0.2156, 0.3099], ["F", "2b", 0, 0.5127, 0.5], ["F", "4c", 0.0347, 0.6492, 0.2863], ["F", "4c", 0.0525, 0.2841, 0.3395], ["F", "4c", 0.1076, 0.224, 0.1252], ["F", "4c", 0.1231, 0.4226, 0.8757], ["F", "4c", 0.1454, 0.9649, 0.3118], ["F", "4c", 0.1401, 0.7172, 0.12], ["F", "4c", 0.1603, 0.2835, 0.6642], ["F", "4c", 0.1754, 0.6498, 0.7119], ["F", "4c", 0.2305, 0.7047, 0.4989], ["F", "4c", 0.2308, 0.4658, 0.3133]], "relaxed_in": "r²SCAN", "starting_structure": "a calculated one from the Open Quantum Materials Database"}, "ground_state": {"method": "r²SCAN", "program": "our DFT code", "energy_above_hull_meV_per_atom": 1, "magnetic_order": "none"}, "notes_on_the_results": {"notes": ["By its imaginary polar vibration the perfect crystal would distort at 0 K, and these numbers are for the undistorted form.", "Charges from +1 to −1 were calculated, in a supercell of 90 atoms whose images lie 10.1 Å apart. There, at one mean-value k-point, away from Γ, VASP relaxed eleven defect structures with PBEsol, and then, with r²SCAN, the best at each charge that the defect held. A relaxation stops, often at its first step in the second functional, once it is predicted to gain under 4 meV more in the first or 8 meV in the second, and that gain is counted. One that runs out of steps may have up to 50 meV left. The size correction (after Kumagai and Oba) uses a static permittivity taken as 4.8 to 11.7 by axis. In our DFT code's perturbation theory with r²SCAN a polar vibration is imaginary, at 25i cm⁻¹, so the crystal has no static permittivity of its own, and that vibration is taken as real and very soft.", "VASP then ran HSE06 on two of the defect's structures and on the perfect cell, with the atoms held. Those are the states that were stable in r²SCAN or might become so, and the hybrid hasn't tested any other charge. The valence-band top is the perfect cell's highest level, moved by r²SCAN's step from its k-point to the true top, and the gap of 9.6 eV is HSE06's by our DFT code.", "As the Fermi level rises through the gap, the defect's charge goes from +1 to 0. (+1/0) isn't settled: at a charge of 0, the study in r²SCAN, with self-interaction taken out, traps its electron, and the hybrid binds it less than that study does, and by under 0.6 eV if at all, on a structure from that study. It isn't known whether the defect can turn negative.", "Counting from the valence-band top, the study from r²SCAN's energies, in the same gap, has (+1/0) at 8.55 eV. That study's energy at a charge of 0 isn't plain r²SCAN's, whose self-interaction tends to spread a carrier. The trapped electron's energy is taken from its orbital, as calculated in the same structure without that carrier. Not all of that study's levels are settled.", "At a charge of +1, it has 6 F at 2.02 to 2.07 Å, where Na had 6 F at 2.27 to 2.34 Å.", "With self-interaction taken out, the study in r²SCAN traps an electron 1.01 eV from the conduction-band bottom, at a charge of 0. Methods can differ by half an eV or more on such a carrier, even on one structure.", "At a charge of −1 the extra electrons spread widely from each of the search's usual starting structures that settled in PBEsol, whose conduction band lies too low. So four distorted starting structures were relaxed again at a k-point where that band lies 0.80 eV higher. The lowest structure that kept those electrons localised was relaxed in r²SCAN at the usual k-point, and kept them there too.", "These further numbers aren't settled. A state at a charge of 0 isn't counted, since a carrier is bound less than in r²SCAN with its self-interaction taken out. If it is counted, then by HSE06's own states, at +1 and 0, (+1/0) lies 0.08 eV inside the conduction band.", "No starting structure put a second electron into the first one's distortion, so a state with two may lie lower than any here, which would deepen its level or add one.", "HSE06 often makes so wide a gap too narrow, by a few tenths of an eV or, in the widest, by over 2 eV, so levels may lie further from one edge or both than is given, and one just inside the true gap may be missed."], "on_the_method": {"known_error": "Twenty donors' levels were 0.13 eV from measured ones on average, but the eight deeper than 0.1 eV were 0.3 off and the worst 1.2."}}, "run_times": {"this_property": ["Our DFT code, r²SCAN single point (30 atoms, 24 k-points): 16 s on 4 vCPUs (Intel Xeon).", "Our DFT code, HSE06 single point with band energies (30 atoms, 15 k-points, bands at 1 k-point): 95 s on 16 vCPUs (Intel Xeon).", "Our DFT code, r²SCAN single point with band energies (30 atoms, 63 k-points, bands at 4 k-points): 8 s on 16 vCPUs (AMD EPYC).", "Our DFT code, r²SCAN DFPT Γ-point phonons, permittivity and Born charges with their ground state (30 atoms, 24 k-points, further k-points of its own for the field's response): 1.7 min on 16 vCPUs (Intel Xeon).", "pydefect, finite-size charge corrections, 19 runs: 2 to 5 s each on 4 vCPUs, summing to 48 s.", "Its runs, timed or not, include those on the perfect crystal, and the semilocal search for the defect's structures."]}}